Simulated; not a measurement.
{"title": "Selective deposition: MoCl₅ [molybdenum pentachloride] on a layer of the inhibitor benzaldehyde on bare W(110)", "layer": {"each_molecule_binds_by": "benzaldehyde → C₇H₅O* + ½ H₂", "molecules_in_the_full_cell": 3, "molecules_per_nm2": 2.0, "note": "The layer is taken as given here, whether or not it would form and last at a process's temperature."}, "notation": "A star marks what is bound to the surface, and an inhibitor's group is written as its formula in square brackets.", "series": [{"series": "Selective deposition: MoCl₅ [molybdenum pentachloride] on a layer of benzaldehyde on each surface", "what_changes": "the surface"}, {"series": "Selective deposition: each precursor on a layer of benzaldehyde on bare W(110)", "what_changes": "the precursor"}, {"series": "Selective deposition: MoCl₅ [molybdenum pentachloride] on a layer of each inhibitor on bare W(110)", "what_changes": "the inhibitor"}], "method": {"slab": "The slab was cut from the bulk crystal, with 4 atomic layers. The lowest 2 are held at the bulk's places. Its pattern was then repeated in a wider cell. Learned potentials proposed the layer's packing. For this record DFT relaxed all but the 42 held atoms of the slab's 123 (W₈₄C₂₁H₁₅O₃), in a periodic cell of 12.94 by 12.94 Å at 118° (1.48 nm²) that is 27.5 Å high. Those atoms and that height are the full layer's.", "dft": "Plane-wave PAW DFT, with a cutoff of 540 eV (around which the plane waves fade out), a 2×2 mesh of k-points shifted from Γ by 0.5 and 0.5 of a step, Gaussian smearing of 0.2 eV and a dipole correction. Each gas is one molecule in a box, at the same cutoff. Structures were converged on r²SCAN+rVV10's own forces, to 0.05 eV/Å, or at worst 0.1, unless a doubt says otherwise, by our optimiser, in which a learned potential only chooses the next point. Each energy is then a single point with a search for lower electronic states, magnetic ones included. The values in optB88-vdW and rev-vdW-DF2 are such single points on r²SCAN+rVV10's structures, and not those methods' own minima or saddles.", "search": "The structures were proposed by the potential PET-MAD (PET-MAD-S 1.6, learned from r²SCAN without spin), with D3(BJ) added. For binding, the whole precursor was dropped on the layer from up to 32 starts, and the lowest were briefly annealed with the layer. A reaction's own start counts as bound too, unless the potential's way in to it has a hump that would hinder it. A lower start behind such a hump is noted, or listed as a reaction if it binds by over 1.8 eV. Each search's energies count from the lowest, in DFT, of a few forms of the layer alone, among them any lower one that it had itself made. These reactions were searched, unless a note says otherwise: the sort that is fastest on the clean face and up to two others, at the roomiest places that the layer leaves, and the likeliest of a few sorts of attack on the inhibitor. For each, the precursor was lowered into the layer from up to 32 starts, held with its bonds half made, and annealed. The lowest structures were climbed to saddles, or scanned along those bonds. Where the top was low, the precursor was also drawn back out by stages, to look for a higher point on its way in. DFT then converged the best path's top and its products, but didn't follow the path between them. A saddle has a negative curvature in DFT along the reacting bonds, and may have soft unstable motions besides. Where none was reached, the top is a structure that springs held, without the springs' energy, which can lie above or below the true saddle. Where the way in has a top too, the values are for the one whose free energy at 500 K is estimated to be higher, and each rate takes whichever is higher by its own method and temperature. A second learned potential also annealed some of the best structures, and its structure is used where DFT found that clearly lower. A lower pose or path, or another reaction altogether, may exist.", "warnings": "The optimiser's points go through the program's interface for dynamics, which can warn of a trajectory's energy whenever the search jumps to an unrelated structure. A real change of electronic state at a given structure shows against its single point, and is then listed as a doubt.", "states": "All of these are r²SCAN+rVV10's, unless a key names another method. An atom's number is its place in the cell, and a bonded neighbour is any atom within about 1.3 times the sum of the covalent radii, which at a saddle can be a mere contact. Energies count from the surface before the step, with any arriving gas far away. Atoms' moments are Hirshfeld's. The dipole is the whole cell's, and is positive where its positive end is on top. The room above a site is the mean distance to the inhibitors' nearest heavy atom from points 1.5, 3 and 4.5 Å above it, each counted up to 6 Å. Positions are those of the precursor and the atoms that hold it, with the vacuum along +z.", "rates": "Rates are by transition-state theory, from each named method's energies on r²SCAN+rVV10's structures, with a value for each temperature. The spread is the range of the methods' logarithms. rev-vdW-DF2 and optB88-vdW are close kin, so their agreement shows little. Gases are ideal, with their translation, rigid rotation, symmetry number and spin. Vibrations from the clean face are r²SCAN+rVV10's harmonic ones for the same sort of state without the inhibitor, so they leave out any entropy that crowding takes. Estimated vibrations come from a rule of ours, which turns a gas's rigid motions into soft vibrations and is fitted to calculated ones, so their prefactors are only typical ones. On 919 calculated states, most of them outside that fit, it misses the free energy's thermal part by 12% on average (about 13-fold in a rate at 280 °C), and by far more with bulky ligands, so it's shifted to match a like calculated state where there is one. Every site is taken to cover 0.2 nm², to match the calculated one, to ignore its neighbours and to trap each molecule that strikes it while it's empty. Desorption follows from that by detailed balance. “At once” marks a constant over kT/h, about 10¹³ s⁻¹, where this theory fails and no spread is given. A reaction's rate is how fast an unreacted site is converted for good, if that were its only reaction. A product can fall back until its by-product leaves, or until a further step uses it up, which is assumed to take a second. Only the time that a site spends unreacted is counted, so a rate can exceed that step's. The rate includes the wait for a molecule, so it can't exceed the collisions, and methods that all reach that limit may still differ on the barrier. Tunnelling, other conformers and a weakly bound molecule's free gliding are left out, so the spread isn't the whole error. These are single steps on an ideal face, and not rates of growth."}, "known_errors": ["A second check judged r²SCAN+rVV10's mean errors by pass marks that we fixed beforehand. Its measurements are mostly of small molecules, and its desorptions mostly of weakly bound ones, near 200 K. The 55 free-energy barriers to desorption from metals were 22% off, mostly too high, which passes, but is no better than guessing one value for all (rev-vdW-DF2 was 30% off, mostly too low, and misses). Without Au and Ag r²SCAN+rVV10's error is 32%, which would miss. The 31 on bare oxides and graphite were 18% off, which passes (rev-vdW-DF2 was 29% off, and misses). The 20 prefactors of desorption were 1.5 decades off, mostly too high, which only just passes, but is no better than guessing one value for all. The 16 free-energy barriers to a first reaction on metals were 26% off, mostly too low, which misses (rev-vdW-DF2 was 26% off, mostly too low, and misses). The 14 free-energy barriers to a layer's decomposition on metals were 51% off, mostly too high, which misses, and is no better than guessing one value for all (rev-vdW-DF2 was 50% off, and misses). The worst was four times too high, in a perfect layer that left its fragments no free site, and 3 more layers gave no value. The 10 chances that a precursor reacts at a collision were 4.2 decades off, too high in 8, which misses, and is no better than guessing one value for all (rev-vdW-DF2 was 4.0 decades off, too high in 8, and misses). About half of those references are our estimates from the dose that saturates a face, whereas the calculation is for its best site. The 12 chances that H₂ or CH₄ reacts at a collision with a metal were 1.6 decades off, too high in 12, which passes (rev-vdW-DF2 was 1.0 decades off, too high in 10, and passes). The 43 full layers' densities were 27% off, which misses. On metals the outcome was right for 42 of 43 molecules that react on heating, and 18 of 27 that leave whole, which misses. Another 5 of its slowest cases hadn't ended. No rate was checked for a precursor of Mo, Ru or Hf, on a native oxide, or for any precursor on a layer.", "The layer is one packing in a small periodic cell, on an ideal slab, and a missing molecule repeats in every cell. A real layer has a range of gaps, and boundaries and dirt, and can spread aside to make room. A co-reactant can also change it, as by hydrolysing a silane's remaining ligands. So these numbers don't say whether a real film grows. No barrier in a layer has been checked against a measurement.", "Forty cases on layers were searched again, from another seed and with twice the effort. In r²SCAN+rVV10, 76 bound states moved by 0.06 eV on average (5% of the binding), and three were lower by 0.2 to 0.9 eV. 126 reactions' tops moved by 0.15 eV (13% of their mean distance from the gas's level): 12 were lower by 0.2 to 1.3 eV, and 14 higher by 0.2 to 1.0. Both searches share their potentials and their rules for sites, and can miss the same path.", "Outside the rates, energies are electronic ones, extrapolated to no smearing, with no zero-point, thermal or entropy terms and no spin–orbit coupling. They hold for this slab and coverage, and the slab's size wasn't varied for this case.", "These are calculated steps on ideal slabs, and no forecast of whether or where a film grows, even where the methods agree. A rule that we built on such steps called 22 of 50 published cases of selective deposition rightly (44%), where always saying “no selectivity” gets 25."], "on_the_full_layer": {"the_layer_alone": {"room_above_the_roomiest_site_Å": 3.1, "work_function_eV": 3.84, "dipole_e_Å": 0.99}, "binding": {"value": {"quantity": "adsorption energy of the whole precursor, which is negative where it binds", "eV": {"r²SCAN+rVV10": -2.39, "optB88-vdW": -1.92, "rev-vdW-DF2": -1.79}, "agreement": "The slab's 3 methods with dispersion agree on the sign, and span 0.60 eV, or 25% of r²SCAN+rVV10's value."}, "held_by": "bonding of its Cl to the face's W", "shortest_distances_Å": {"its Cl to the face's W": 2.51}, "height_of_its_Mo_above_the_undisturbed_layer's_highest_heavy_atom_Å": 2.6, "bader_charge_of_the_bound_molecule_e": -0.75}, "reactions": [{"sort": "scission of its Mo–Cl bond", "equation": "MoCl₅ → MoCl₄* + Cl*, where the product has changes beyond this equation (1 C–Cl bond formed with an inhibitor's C)", "outcome": "DFT converged a saddle.", "doubts": ["Some of these results are doubtful; see the notes after them."], "values": [{"quantity": "energy of the saddle, from the layer and the gas apart", "eV": {"r²SCAN+rVV10": -0.96, "optB88-vdW": -0.47, "rev-vdW-DF2": -0.7}, "agreement": "The slab's 3 methods with dispersion agree on the sign, and span 0.49 eV, or 51% of r²SCAN+rVV10's value."}, {"quantity": "barrier, from the bound precursor to the saddle", "eV": {"r²SCAN+rVV10": 1.43, "optB88-vdW": 1.44, "rev-vdW-DF2": 1.1}, "agreement": "The slab's 3 methods with dispersion span 0.34 eV, or 24% of r²SCAN+rVV10's value."}, {"quantity": "that top less the same reaction's on the clean face, each from its own reactants apart, in its own cell and at its own best site, which needn't be the same one", "eV": {"r²SCAN+rVV10": 5.8, "optB88-vdW": 5.52, "rev-vdW-DF2": 5.44}, "agreement": "The slab's 3 methods with dispersion agree on the sign, and span 0.36 eV, or 6% of r²SCAN+rVV10's value."}, {"quantity": "reaction energy with all the products on the surface, from the layer and the gas apart", "eV": {"r²SCAN+rVV10": -1.12, "optB88-vdW": -0.54, "rev-vdW-DF2": -0.78}, "agreement": "The slab's 3 methods with dispersion agree on the sign, and span 0.58 eV, or 52% of r²SCAN+rVV10's value."}], "states": [{"state": "the reaction's top", "energy_eV": -0.96, "lengths_Å": {"Mo124–Cl125": 2.77, "Mo124–W67": 2.71, "Cl125–W71": 2.48}, "height_of_its_Mo_above_the_undisturbed_layer's_highest_heavy_atom_Å": 0.1, "bonded_neighbours_Å": {"W67": "Cl125 2.59, 10 W at 2.67 to 3.18, Mo124 2.71", "W71": "O111 2.23, Cl125 2.48, 10 W at 2.67 to 3.21", "Mo124": "H93 1.89, C88 2.32, Cl127 2.38, Cl128 2.45, Cl126 2.54, Cl129 2.55, Cl125 2.77, W67 2.71, W83 3.19, W84 3.33", "Cl125": "W66 2.40, W71 2.48, W67 2.59, Mo124 2.77"}, "bader_charges_e": {"W67": 0.07, "W71": 0.41, "Mo124": 1.28, "Cl125": -0.61}, "work_function_eV": 4.78, "dipole_e_Å": 0.22}, {"state": "the products on the surface", "energy_eV": -1.12, "lengths_Å": {"Mo124–Cl125": 3.24, "Mo124–W67": 2.71, "Cl125–W71": 2.42}, "height_of_its_Mo_above_the_undisturbed_layer's_highest_heavy_atom_Å": 0.0, "bonded_neighbours_Å": {"W67": "Cl125 2.58, 10 W at 2.69 to 3.18, Mo124 2.71", "W71": "O111 2.22, Cl125 2.42, 10 W at 2.67 to 3.21", "Mo124": "H93 1.90, C88 2.36, Cl128 2.42, Cl127 2.45, Cl126 2.57, Cl129 2.57, W67 2.71, W84 2.95, W83 3.11, W68 3.23", "Cl125": "W66 2.39, W71 2.42, W67 2.58"}, "bader_charges_e": {"W67": 0.11, "W71": 0.44, "Mo124": 1.17, "Cl125": -0.59}, "moments_muB": {"cell": 0.79, "W67": -0.03, "W71": -0.02, "Mo124": 0.75, "Cl125": 0.02}, "work_function_eV": 4.84, "dipole_e_Å": 0.17}], "notes_on_the_results": {"doubts": ["Its saddle wasn't followed down to the reactants and the products.", "The search moved inhibitors by up to 2.6 Å across the face, and the energies include that. No barrier to those moves was calculated, so the layer may block more than this shows.", "Bonds that the equation doesn't show have changed in the reaction's top (C86–Cl129 formed), and its energy includes that.", "Bonds that the equation doesn't show have changed in the products on the surface (C86–Cl129 formed), and its energy includes that."]}}, {"sort": "an attack at the O that anchors the inhibitor, with a ligand going to the face's W", "equation": "[C₇H₅O]* + MoCl₅ → Cl* + [C₇H₅O]MoCl₄*", "outcome": "DFT converged a saddle, which in the learned potential leads from the whole precursor to the products. On the way in between the inhibitors, the potential found no hump that lay above both its own top of the reaction and a level 1.1 eV under the gas.", "values": [{"quantity": "energy of the saddle, from the layer and the gas apart", "eV": {"r²SCAN+rVV10": -1.03, "optB88-vdW": -0.9, "rev-vdW-DF2": -0.8}, "agreement": "The slab's 3 methods with dispersion agree on the sign, and span 0.23 eV, or 22% of r²SCAN+rVV10's value."}, {"quantity": "barrier, from the bound precursor to the saddle", "eV": {"r²SCAN+rVV10": 1.36, "optB88-vdW": 1.02, "rev-vdW-DF2": 0.99}, "agreement": "The slab's 3 methods with dispersion span 0.37 eV, or 27% of r²SCAN+rVV10's value."}, {"quantity": "reaction energy with all the products on the surface, from the layer and the gas apart", "eV": {"r²SCAN+rVV10": -2.45, "optB88-vdW": -1.99, "rev-vdW-DF2": -1.93}, "agreement": "The slab's 3 methods with dispersion agree on the sign, and span 0.52 eV, or 21% of r²SCAN+rVV10's value."}], "states": [{"state": "the reaction's top", "energy_eV": -1.03, "lengths_Å": {"Mo124–O98": 2.21, "Mo124–Cl125": 2.37, "Cl125–W82": 3.72}, "height_of_its_Mo_above_the_undisturbed_layer's_highest_heavy_atom_Å": 2.3, "bonded_neighbours_Å": {"W82": "C99 2.30, 10 W at 2.70 to 3.24", "O98": "C99 1.34, Mo124 2.21", "Mo124": "O98 2.21, Cl127 2.26, Cl126 2.32, Cl129 2.36, Cl128 2.37, Cl125 2.37", "Cl125": "Mo124 2.37"}, "bader_charges_e": {"W82": 0.27, "O98": -1.18, "Mo124": 2.07, "Cl125": -0.55}, "moments_muB": {"cell": 1.42, "W82": 0.0, "O98": -0.01, "Mo124": 1.22, "Cl125": 0.03}, "work_function_eV": 5.82, "dipole_e_Å": -0.64}, {"state": "the products on the surface", "energy_eV": -2.45, "lengths_Å": {"Mo124–O98": 1.94, "Mo124–Cl125": 3.71, "Cl125–W82": 2.5}, "height_of_its_Mo_above_the_undisturbed_layer's_highest_heavy_atom_Å": 2.0, "bonded_neighbours_Å": {"W82": "C99 2.20, Cl125 2.50, 10 W at 2.74 to 3.20", "O98": "C99 1.40, Mo124 1.94", "Mo124": "O98 1.94, Cl129 2.27, Cl128 2.29, Cl127 2.37, Cl126 2.39", "Cl125": "W77 2.44, W78 2.50, W82 2.50"}, "bader_charges_e": {"W82": 0.46, "O98": -1.12, "Mo124": 1.97, "Cl125": -0.56}, "moments_muB": {"cell": 1.9, "W82": 0.0, "O98": 0.01, "Mo124": 1.53, "Cl125": 0.0}, "work_function_eV": 5.55, "dipole_e_Å": -0.42}], "positions_Å": {"the reaction's top": "W82 -0.42 5.47 12.69; O98 0.24 3.50 15.27; C99 0.71 4.28 14.29; Mo124 -0.06 3.99 17.41; Cl125 -1.04 5.87 16.33; Cl126 0.80 1.88 17.84; Cl127 -0.31 4.83 19.49; Cl128 -2.21 3.04 17.65; Cl129 2.13 4.86 17.49"}}]}, "on_the_layer_with_one_molecule_missing": {"the_layer_alone": {"room_above_the_roomiest_site_Å": 4.3, "work_function_eV": 4.11, "dipole_e_Å": 0.76}, "binding": {"value": {"quantity": "adsorption energy of the whole precursor, which is negative where it binds", "eV": {"r²SCAN+rVV10": -6.75, "optB88-vdW": -6.08, "rev-vdW-DF2": -6.18}, "agreement": "The slab's 3 methods with dispersion agree on the sign, and span 0.67 eV, or 10% of r²SCAN+rVV10's value."}, "held_by": "bonding of its Mo to the face's W and bonding of its Cl to the face's W", "shortest_distances_Å": {"its Cl to the face's W": 2.43, "its Mo to the face's W": 2.68}, "height_of_its_Mo_above_the_undisturbed_layer's_highest_heavy_atom_Å": -0.2, "bader_charge_of_the_bound_molecule_e": -1.77}, "reactions": [{"sort": "scission of its Mo–Cl bond", "equation": "MoCl₅ → MoCl₄* + Cl*", "outcome": "DFT converged a saddle, which in the learned potential leads from the whole precursor to the products. On the way in between the inhibitors, the potential found no hump that lay above both its own top of the reaction and a level 1.1 eV under the gas.", "values": [{"quantity": "energy of the saddle, from the layer and the gas apart", "eV": {"r²SCAN+rVV10": -6.4, "optB88-vdW": -5.73, "rev-vdW-DF2": -5.83}, "agreement": "The slab's 3 methods with dispersion agree on the sign, and span 0.67 eV, or 10% of r²SCAN+rVV10's value."}, {"quantity": "barrier, from the bound precursor to the saddle", "eV": {"r²SCAN+rVV10": 0.35, "optB88-vdW": 0.35, "rev-vdW-DF2": 0.35}, "agreement": "The slab's 3 methods with dispersion span 0.00 eV, or 0% of r²SCAN+rVV10's value."}, {"quantity": "that top less the same reaction's on the clean face, each from its own reactants apart, in its own cell and at its own best site, which needn't be the same one", "eV": {"r²SCAN+rVV10": 0.36, "optB88-vdW": 0.27, "rev-vdW-DF2": 0.31}, "agreement": "The slab's 3 methods with dispersion agree on the sign, and span 0.09 eV, or 25% of r²SCAN+rVV10's value."}, {"quantity": "reaction energy with all the products on the surface, from the layer and the gas apart", "eV": {"r²SCAN+rVV10": -6.71, "optB88-vdW": -6.1, "rev-vdW-DF2": -6.14}, "agreement": "The slab's 3 methods with dispersion agree on the sign, and span 0.61 eV, or 9% of r²SCAN+rVV10's value."}], "notes": ["In rev-vdW-DF2 the atoms' moments differ much from r²SCAN+rVV10's in the reaction's top."], "states": [{"state": "the reaction's top", "energy_eV": -6.4, "lengths_Å": {"Mo111–Cl112": 3.01, "Mo111–W70": 3.05, "Cl112–W70": 2.43}, "height_of_its_Mo_above_the_undisturbed_layer's_highest_heavy_atom_Å": -0.2, "bonded_neighbours_Å": {"W70": "Cl112 2.43, 10 W at 2.65 to 3.26, Mo111 3.05", "Mo111": "Cl115 2.36, Cl116 2.40, Cl113 2.41, Cl114 2.66, W69 2.65, W65 2.81, W70 3.05, W64 3.06", "Cl112": "W70 2.43, W75 2.92"}, "bader_charges_e": {"W70": 0.28, "Mo111": 1.08, "Cl112": -0.6}, "moments_muB": {"cell": 0.78, "W70": 0.01, "Mo111": 0.83, "Cl112": 0.0}, "work_function_eV": 4.79, "dipole_e_Å": 0.22}, {"state": "the products on the surface", "energy_eV": -6.71, "lengths_Å": {"Mo111–Cl112": 3.94, "Mo111–W70": 3.46, "Cl112–W70": 2.46}, "height_of_its_Mo_above_the_undisturbed_layer's_highest_heavy_atom_Å": -0.2, "bonded_neighbours_Å": {"W70": "Cl112 2.46, 10 W at 2.66 to 3.28", "Mo111": "Cl115 2.34, Cl116 2.41, Cl113 2.43, Cl114 2.53, W69 2.51, W64 2.95, W65 3.14", "Cl112": "W70 2.46, W75 2.48"}, "bader_charges_e": {"W70": 0.25, "Mo111": 1.03, "Cl112": -0.58}, "moments_muB": {"cell": 0.85, "W70": -0.02, "Mo111": 0.89, "Cl112": 0.0}, "work_function_eV": 4.54, "dipole_e_Å": 0.41}], "positions_Å": {"the reaction's top": "W64 2.27 3.92 12.75; W65 2.07 6.65 12.71; W68 5.00 2.22 12.65; W69 4.89 4.94 12.67; W70 4.63 7.58 12.70; W75 4.59 10.31 12.75; Mo111 3.60 5.69 14.86; Cl112 4.86 8.43 14.96; Cl113 1.81 7.29 15.10; Cl114 5.17 3.55 14.83; Cl115 4.25 5.80 17.12; Cl116 2.03 3.91 15.22"}}, {"sort": "the reaction of a pose as DFT relaxed it", "equation": "MoCl₅ → its products* (Mo–Cl parted)", "outcome": "A pose that the learned potential had reached from the gas, with springs keeping the precursor whole, reacted as DFT relaxed it. No barrier before that pose was searched for.", "values": [{"quantity": "reaction energy with all the products on the surface, from the layer and the gas apart", "eV": {"r²SCAN+rVV10": -6.62, "optB88-vdW": -5.94, "rev-vdW-DF2": -6.09}, "agreement": "The slab's 3 methods with dispersion agree on the sign, and span 0.68 eV, or 10% of r²SCAN+rVV10's value."}], "states": [{"state": "the products on the surface", "energy_eV": -6.62, "height_of_its_Mo_above_the_undisturbed_layer's_highest_heavy_atom_Å": -0.2, "bonded_neighbours_Å": {"Mo111": "Cl112 2.38, Cl114 2.40, Cl115 2.50, Cl113 2.54, W64 2.56, W69 2.67, W65 3.07"}, "bader_charges_e": {"Mo111": 1.05}, "moments_muB": {"cell": 0.5, "Mo111": 0.64}, "work_function_eV": 4.74, "dipole_e_Å": 0.25}]}], "not_searched": ["No further reaction was searched, since in the learned potential the precursor reacts freely with the face itself."], "note_on_the_rates": "The bound precursor hardly leaves at these temperatures, so its metal is taken up however slowly it then reacts.", "rates": {"celsius": [250, 400, 550], "gas_pressure_Pa": 10, "log10_collisions_with_a_site_per_second": [4.1, 4.1, 4.0], "the_whole_molecule": {"vibrations": "estimated", "entropy_of_adsorption_J_per_mol_K_at_400_C_and_1_bar": -207, "desorption": {"log10_prefactor_per_second_at_400_C": 18.7, "arrhenius_activation_energy_eV_at_400_C": {"r²SCAN+rVV10": 6.67, "rev-vdW-DF2": 6.1, "optB88-vdW": 6.0}, "log10_rate_constant_per_second": {"r²SCAN+rVV10": [-45.6, -31.3, -22.2], "rev-vdW-DF2": [-40.1, -27.0, -18.7], "optB88-vdW": [-39.1, -26.2, -18.1], "spread": [6.5, 5.1, 4.1]}}, "log10_share_of_sites_taken_if_it_did_not_react": {"r²SCAN+rVV10": [0.0, 0.0, 0.0], "rev-vdW-DF2": [0.0, 0.0, 0.0], "optB88-vdW": [0.0, 0.0, 0.0], "spread": [0.0, 0.0, 0.0]}}, "reactions": [{"equation": "MoCl₅ → MoCl₄* + Cl*", "vibrations": "from the clean face and estimated", "over_its_transition_state_from_the_bound_molecule": {"log10_prefactor_per_second_at_400_C": 13.2, "arrhenius_activation_energy_eV_at_400_C": {"r²SCAN+rVV10": 0.41, "rev-vdW-DF2": 0.41, "optB88-vdW": 0.41}, "log10_rate_constant_per_second": {"r²SCAN+rVV10": [9.3, 10.1, 10.7], "rev-vdW-DF2": [9.3, 10.1, 10.7], "optB88-vdW": [9.3, 10.1, 10.7], "spread": [0.0, 0.0, 0.0]}}, "log10_reverse_rate_constant_per_second": {"r²SCAN+rVV10": [9.2, 9.9, 10.3], "rev-vdW-DF2": [9.2, 9.9, 10.3], "optB88-vdW": [8.6, 9.4, 10.0], "spread": [0.6, 0.5, 0.3]}, "log10_rate_of_first_reaching_its_product_per_site_per_second": {"r²SCAN+rVV10": [4.1, 4.1, 4.0], "rev-vdW-DF2": [4.1, 4.1, 4.0], "optB88-vdW": [4.1, 4.1, 4.0], "spread": [0.0, 0.0, 0.0]}, "log10_rate_per_site_per_second_if_it_were_the_only_reaction": {"r²SCAN+rVV10": [0.0, 0.2, 0.4], "rev-vdW-DF2": [0.1, 0.3, 0.4], "optB88-vdW": [0.6, 0.7, 0.7], "spread": [0.6, 0.5, 0.3]}}, {"equation": "MoCl₅ → its products* (Mo–Cl parted)", "note": "No barrier was found on the path to its product.", "vibrations": "estimated", "log10_rate_per_site_per_second_if_it_were_the_only_reaction": {"r²SCAN+rVV10": [-0.8, -0.5, -0.2], "rev-vdW-DF2": [-0.5, -0.1, 0.1], "optB88-vdW": [-0.9, -0.5, -0.2], "spread": [0.4, 0.4, 0.3]}}]}}, "run_times": ["annealing of the layer with the learned potential PET-MAD and D3(BJ), 2 runs (110 to 123 atoms): 263 to 274 s each on 16 vCPUs (Intel Xeon).", "search for the precursor's poses on the layer with the learned potential PET-MAD and D3(BJ), 2 runs (116 to 129 atoms): 440 to 529 s each on 16 vCPUs (AMD EPYC).", "search for the precursor's reaction in the layer with the learned potential PET-MAD and D3(BJ), 3 runs (116 to 129 atoms): 1,023 to 1,879 s each on 16 vCPUs (AMD EPYC, Intel Xeon).", "r²SCAN+rVV10 relaxation of a molecule in the DFT code, with the learned potential PET-MAD choosing the steps (6 atoms): 104 s on 8 vCPUs (AMD EPYC).", "r²SCAN+rVV10 single point of a molecule in the DFT code, with a search for lower electronic states (6 atoms): 59 s on 8 vCPUs (AMD EPYC).", "r²SCAN+rVV10 relaxation, with the learned potential PET-MAD choosing the steps, 9 runs (116 to 129 atoms): 363 to 4,237 s each on 32 vCPUs (AMD EPYC, Intel Xeon).", "anneals by molecular dynamics, and relaxations with a learned potential, and not DFT, 7 runs (116 to 129 atoms): 74 to 169 s each on one shared H100.", "r²SCAN+rVV10 single point, with a search for lower electronic states, 9 runs (116 to 129 atoms): 287 to 1,822 s each on 32 vCPUs (AMD EPYC, Intel Xeon).", "r²SCAN+rVV10 relaxation, with the learned potential PET-MAD choosing the steps, 3 runs (110 to 123 atoms): 58 to 791 s each on 16 vCPUs (AMD EPYC, Intel Xeon).", "r²SCAN+rVV10 single point, with a search for lower electronic states, 2 runs (110 to 123 atoms): 756 to 862 s each on 16 vCPUs (AMD EPYC).", "r²SCAN+rVV10 search for a saddle in the DFT code, with the learned potential PET-MAD choosing the steps, 6 runs (116 to 129 atoms): 974 to 2,653 s each on 32 vCPUs (AMD EPYC, Intel Xeon).", "rev-vdW-DF2 single point, with a search for lower electronic states, 3 runs (110 to 129 atoms): 329 to 769 s each on 16 vCPUs (AMD EPYC, Intel Xeon).", "optB88-vdW single point, with a search for lower electronic states, 3 runs (110 to 129 atoms): 569 to 1,612 s each on 16 vCPUs (Intel Xeon).", "rev-vdW-DF2 single point of a molecule in the DFT code, with a search for lower electronic states (6 atoms): 35 s on 8 vCPUs (AMD EPYC).", "optB88-vdW single point of a molecule in the DFT code, with a search for lower electronic states (6 atoms): 36 s on 8 vCPUs (AMD EPYC).", "rev-vdW-DF2 single point, with a search for lower electronic states, 8 runs (116 to 129 atoms): 179 to 1,065 s each on 32 vCPUs (AMD EPYC, Intel Xeon).", "optB88-vdW single point, with a search for lower electronic states, 8 runs (116 to 129 atoms): 207 to 2,679 s each on 32 vCPUs (AMD EPYC, Intel Xeon)."]}